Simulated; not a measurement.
{"material": "amorphous In₅₇Hf₂₄Zn₁₂Ga₇ oxide", "family": "amorphous oxide semiconductors", "design": {"base": "In", "second": "Zn", "second_percent": 12, "third": "Ga", "third_percent": 7, "fourth": "Hf", "fourth_percent": 24}, "nominal_atomic_percent": {"Ga": 2.73, "Hf": 9.38, "In": 22.27, "O": 60.94, "Zn": 4.69}, "method": "One cell of this glass, which learned potentials quenched from the melt and DFT then relaxed. One cell's values scatter about the glass's. Springs kept the hot anions from pairing. So fast a quench leaves more disorder than a real glass has, and the composition may really crystallise or unmix. VASP then calculated the cells in r²SCAN+rVV10 at one k-point, without spin. A cell counts as relaxed if no force is over 0.15 eV/Å. A learned potential proposes how the ions follow a strain or a field, and directions in which it slides are pinned. That can leave one cell's modulus a fifth too high. The moduli are Voigt's averages, an upper bound. Neighbours are counted within 1.32 times the cation's usual distance to its three nearest anions, and their means are over the cations. The mean bond length averages each kind of bond's median. The formation energy is from the elements' crystals and molecules, whose runs had their own cutoff and k-meshes, with no correction. The electrons' responses are plain r²SCAN's. ε∞ is from our DFT code, by perturbation theory on a 3×3×3 mesh, with the cells as VASP had relaxed them. The ions' part of κ is VASP's, with Born charges from a finite field at one k-point. The spectrum is VASP's, of independent electrons on a 3×3×3 mesh, with the empty bands raised by HSE06's shift. Tauc's line is fitted where α is 30,000 to 200,000 per cm, and no gap is given where it ends well below the cells' lowest transitions. The index is at 633 nm, from our DFT code's ε∞, with that spectrum's dispersion.", "check_against_measurements": {"summary": "Against measurements on dense films and bulk glasses of oxides and oxynitrides, this method's mean error, and its root-mean-square error in a change, were: density 1% low and 5% (45 cases); Young's modulus 18% low and 21% (29 cases); index 1% high and 3% (34 cases); dielectric constant κ 3% low and 37% (76 cases); Tauc gap 13% low and 23% (31 cases, and 1 with no value). Over amorphous materials of all sorts, they were 1% high and 2% for 50 bond lengths, and 1% high and 13% for 53 coordination numbers. No formation energy or thermal conductivity was compared. Those cases had ε∞ from VASP's finite field at one k-point, so the index and κ with our DFT code's ε∞ haven't been compared with measurements.", "properties": {"density": {"bar": "met", "least_change_taken_as_resolved": "12%"}, "Young's modulus": {"bar": "missed, with an error in a change of 21% (23% among films), against a bar of 11% and 64% for predicting no change", "least_change_taken_as_resolved": "26%"}, "refractive index": {"bar": "missed, with an error in a change of 4.1% among films, against a bar of 3.5% and 19% for predicting no change", "least_change_taken_as_resolved": "7%"}, "dielectric constant κ": {"bar": "missed, with an error in a change of 37% (45% among films), against a bar of 15% and 90% for predicting no change", "least_change_taken_as_resolved": "57%"}, "mean bond length": {"bar": "missed, with an error in a change of 2.7% among films, against a bar of 2% and 22% for predicting no change", "least_change_taken_as_resolved": "4%"}, "mean coordination number": {"bar": "missed, with an error in a change of 13% (15% among films), against a bar of 10% and 69% for predicting no change", "least_change_taken_as_resolved": "17%"}}}, "atoms_in_the_cell": {"Ga": 3, "Hf": 9, "In": 23, "O": 62, "Zn": 5}, "density_g_per_cm3": 7.483, "youngs_modulus_gpa": 118.065, "mean_coordination": 5.65, "mean_bond_length_angstrom": 2.121, "formation_energy_ev_per_atom": -2.27, "static_dielectric_constant": 18.505, "refractive_index": 2.134, "bulk_modulus_gpa": 121.631, "shear_modulus_gpa": 44.113, "electronic_dielectric_constant": 4.372, "hse06_gap_between_levels_at_gamma_ev": 3.09, "failures": [], "structure_from_the_learned_potential": {"cubic_cell_side_angstrom": 10.889, "positions_angstrom": {"Ga": [[5.428, 4.202, 0.907], [3.879, 8.907, 4.635], [1.597, 9.791, 10.4]], "Hf": [[5.436, 2.831, 4.413], [0.217, 7.389, 0.76], [7.684, 4.557, 5.632], [7.116, 0.976, 7.177], [4.366, 9.032, 8.16], [6.947, 3.847, 9.047], [10.477, 5.64, 5.99], [6.585, 9.372, 10.596], [2.102, 6.282, 3.947]], "In": [[6.646, 10.145, 4.038], [1.835, 2.916, 4.392], [9.359, 10.552, 1.78], [1.506, 10.031, 2.886], [1.689, 2.051, 9.93], [9.375, 7.334, 8.694], [1.759, 7.976, 6.547], [4.155, 8.438, 1.38], [2.2, 4.829, 1.226], [7.47, 6.47, 0.666], [9.665, 10.514, 9.279], [4.866, 5.898, 6.584], [1.983, 0.301, 7.228], [10.145, 2.426, 7.626], [4.196, 0.986, 2.072], [9.459, 4.839, 2.69], [4.848, 1.268, 9.793], [7.452, 8.268, 6.4], [2.615, 3.477, 7.18], [3.984, 6.189, 9.687], [0.463, 1.908, 1.838], [9.273, 1.844, 4.274], [7.546, 2.4, 1.627]], "O": [[6.327, 2.778, 10.818], [8.919, 3.797, 8.921], [0.792, 6.098, 2.248], [1.204, 2.016, 6.194], [8.369, 10.217, 0.007], [9.54, 3.778, 6.119], [2.67, 4.414, 3.192], [5.852, 10.385, 8.822], [10.735, 3.257, 3.421], [3.843, 4.54, 0.105], [2.779, 10.114, 9.061], [5.409, 10.84, 0.605], [9.099, 0.94, 6.098], [3.553, 9.713, 6.367], [6.638, 4.825, 7.323], [6.207, 5.489, 1.976], [8.471, 4.328, 0.947], [8.64, 6.473, 6.817], [10.884, 8.838, 10.006], [3.369, 1.765, 0.263], [2.079, 8.581, 4.276], [5.825, 5.068, 4.803], [3.07, 7.489, 8.142], [3.775, 3.043, 5.422], [0.761, 3.467, 0.424], [8.487, 1.187, 8.568], [8.942, 9.186, 7.722], [3.857, 4.87, 8.041], [0.678, 9.71, 6.609], [0.343, 0.909, 8.656], [0.94, 3.719, 8.531], [6.33, 8.341, 1.435], [5.691, 7.694, 7.304], [1.449, 4.84, 5.561], [3.621, 6.829, 2.611], [5.268, 0.894, 4.029], [10.196, 6.126, 10.24], [10.619, 8.916, 2.171], [5.944, 2.237, 8.279], [2.048, 8.76, 0.983], [6.156, 5.355, 10.134], [5.357, 2.877, 2.335], [8.585, 8.983, 4.702], [2.235, 1.349, 2.947], [5.631, 8.302, 4.344], [3.41, 6.891, 5.438], [6.891, 2.547, 5.823], [4.713, 8.178, 10.159], [9.23, 6.843, 1.823], [7.842, 0.557, 2.962], [9.408, 1.695, 1.078], [3.767, 9.89, 2.87], [0.275, 7.028, 4.755], [7.724, 7.754, 9.917], [0.882, 0.372, 0.39], [0.327, 6.665, 7.599], [10.652, 0.41, 3.361], [6.625, 10.248, 6.151], [8.93, 5.763, 4.467], [7.904, 3.364, 3.636], [3.126, 1.761, 8.342], [1.914, 6.36, 10.601]], "Zn": [[5.427, 6.488, 3.39], [9.894, 4.091, 10.541], [9.803, 9.986, 5.978], [0.982, 5.578, 9.105], [9.623, 7.756, 3.6]]}}, "structure_relaxed_by_dft": {"cubic_cell_side_angstrom": 10.862, "positions_angstrom": {"Ga": [[5.407, 4.196, 0.898], [3.878, 8.875, 4.638], [1.602, 9.769, 10.374]], "Hf": [[5.424, 2.825, 4.406], [0.211, 7.383, 0.752], [7.669, 4.554, 5.607], [7.098, 0.955, 7.161], [4.373, 9.016, 8.141], [6.92, 3.838, 9.022], [10.449, 5.617, 5.971], [6.579, 9.358, 10.578], [2.094, 6.265, 3.94]], "In": [[6.618, 10.099, 3.991], [1.83, 2.893, 4.384], [9.336, 10.53, 1.79], [1.51, 10.004, 2.881], [1.684, 2.05, 9.912], [9.334, 7.303, 8.656], [1.742, 7.949, 6.54], [4.151, 8.41, 1.383], [2.195, 4.818, 1.228], [7.46, 6.455, 0.652], [9.642, 10.477, 9.246], [4.854, 5.871, 6.568], [1.985, 0.304, 7.204], [10.115, 2.411, 7.607], [4.193, 0.984, 2.076], [9.474, 4.845, 2.658], [4.833, 1.277, 9.772], [7.417, 8.248, 6.362], [2.602, 3.473, 7.169], [3.975, 6.181, 9.664], [0.459, 1.904, 1.842], [9.244, 1.858, 4.289], [7.523, 2.403, 1.633]], "O": [[6.305, 2.77, 10.787], [8.895, 3.817, 8.862], [0.763, 6.067, 2.255], [1.179, 2.009, 6.184], [8.364, 10.185, 0.014], [9.522, 3.75, 6.074], [2.667, 4.391, 3.192], [5.867, 10.355, 8.791], [10.714, 3.251, 3.413], [3.819, 4.514, 0.085], [2.792, 10.1, 9.039], [5.39, 10.823, 0.6], [9.072, 0.93, 6.102], [3.551, 9.704, 6.355], [6.609, 4.803, 7.302], [6.191, 5.49, 1.959], [8.449, 4.322, 0.939], [8.598, 6.426, 6.777], [10.861, 8.807, 9.978], [3.351, 1.762, 0.279], [2.073, 8.547, 4.254], [5.804, 5.032, 4.78], [3.056, 7.478, 8.133], [3.76, 3.018, 5.424], [0.754, 3.462, 0.429], [8.466, 1.189, 8.567], [8.912, 9.155, 7.685], [3.842, 4.858, 8.03], [0.678, 9.689, 6.591], [0.353, 0.898, 8.637], [0.929, 3.709, 8.518], [6.326, 8.348, 1.459], [5.675, 7.662, 7.301], [1.45, 4.83, 5.549], [3.604, 6.791, 2.591], [5.263, 0.889, 4.02], [10.161, 6.114, 10.214], [10.607, 8.902, 2.167], [5.925, 2.227, 8.249], [2.052, 8.747, 1.0], [6.132, 5.355, 10.098], [5.34, 2.88, 2.331], [8.555, 8.966, 4.674], [2.23, 1.32, 2.951], [5.638, 8.244, 4.357], [3.408, 6.871, 5.425], [6.884, 2.535, 5.81], [4.712, 8.168, 10.136], [9.207, 6.858, 1.797], [7.817, 0.563, 2.954], [9.384, 1.695, 1.07], [3.796, 9.855, 2.882], [0.278, 7.02, 4.759], [7.691, 7.739, 9.874], [0.873, 0.372, 0.398], [0.31, 6.647, 7.585], [10.619, 0.415, 3.384], [6.58, 10.219, 6.113], [8.924, 5.755, 4.435], [7.875, 3.367, 3.629], [3.122, 1.764, 8.326], [1.908, 6.367, 10.595]], "Zn": [[5.42, 6.464, 3.385], [9.868, 4.08, 10.497], [9.788, 9.959, 5.936], [0.982, 5.572, 9.09], [9.592, 7.736, 3.59]]}}, "run_times": ["r²SCAN response to a field in our DFT code, 4 runs (100 to 103 atoms): 34 to 38 s each on one H100."]}